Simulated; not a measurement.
{"formula": "Zr6Pd5Cu", "space_group": "P-1", "property": "Bader charges", "method": {"name": "r²SCAN, with Bader's analysis of the density", "program": "our DFT code", "known_error": "In our tests on over 100 crystals, our DFT code's and VASP's mean charges of an element differed by 0.01 e in the median, and by about 0.3 e at most, in perchlorates, where our DFT code's match a calculation with all the electrons."}, "notes": ["Sites are numbered by element in the order of the structure's list, and are given only where an element's atoms differ by 0.05 e or more.", "A Bader charge is not an oxidation state: in a salt it's usually smaller, and in an alloy it also counts how the atoms share the space.", "Our own script averages the atoms' charges, and gives any maximum of the density on a bond between two like atoms of a non-metal or metalloid to those atoms.", "Electrons between the atoms, as in an electride, count as an atom's unless the density has a maximum there.", "The remaining notes are on the crystal's structure and ground state.", "r²SCAN can give a metal moments that are too large, or that the real one lacks, and can choose the wrong order."], "structure": {"cell": {"a": 4.771, "b": 6.914, "c": 7.861, "alpha": 64.21, "beta": 73.68, "gamma": 90.12}, "sites": [["Zr", "2i", 0.1864, 0.4316, 0.644], ["Zr", "2i", 0.2011, 0.9121, 0.6804], ["Zr", "2i", 0.4934, 0.7267, 0.0425], ["Pd", "1a", 0, 0, 0], ["Pd", "2i", 0.2787, 0.8738, 0.3271], ["Pd", "2i", 0.279, 0.3003, 0.3182], ["Cu", "1c", 0, 0.5, 0]], "relaxed_in": "r²SCAN", "starting_structure": "a calculated one from the Alexandria database"}, "values": {"mean_charges_e": {"Zr": 1.43, "Pd": -1.51, "Cu": -1.0}, "charges_of_unlike_sites_e": {"Zr1": 1.23, "Zr2": 1.59, "Zr3": 1.47, "Pd1": -1.51, "Pd2": -1.48, "Pd3": -1.55}, "mean_basin_volumes_Å3": {"Zr": 15.1, "Pd": 22.5, "Cu": 18.6}}, "ground_state": {"method": "r²SCAN", "program": "our DFT code", "energy_above_hull_meV_per_atom": 67, "magnetic_order": "antiferromagnetic"}, "run_times": {"this_property": ["Our DFT code, r²SCAN single point with Bader charges (24 atoms, 252 k-points, spin-polarised): 5.4 min on 16 vCPUs (Intel Xeon)."]}}